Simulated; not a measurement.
{"series": "A surface atom takes its neighbour's end group and leaves with two (the earlier steps: 1 × Cl₂; the group that moves: Cl)", "what_changes": "the surface and its site", "about": "These values are gathered from the members' own records, and the series may have further members that aren't given here. A pair of members is compared in the methods that have both. The methods disagree on it if two put it in opposite orders, each by more than any stated margin, and it's otherwise too close to tell if one is within that margin. Signs are counted likewise. A percentage is null where the mean size is within the margin. Agreement between methods doesn't show that they're right.", "quantities": [{"quantity": "the largest rise on the whole way from the reactants to the products, any desorption included, in eV", "methods_and_checks": ["Plane-wave PAW DFT on slabs in the DFT code, with no zero-point terms. A learned potential proposed the structures, r²SCAN+rVV10 converged them, and any other method is a single point on those. Against seven measured activation energies of eliminations from silanes, halodisilanes and germanes in the gas, r²SCAN+rVV10 with zero-point terms was off by 0.18 eV on average (8%), and missed our mark on the changes between like reactions (0.28 eV off, or about 100% of their mean size). On those molecules ωB97M-V (7%) and CCSD(T) (5%) met our marks. Taking SiF₂, SiCl₂, GeCl₂ or GeBr₂ out of a whole dimer on a perfect (100) terrace needed about twice the energy that their measured desorption temperatures imply (2.1 eV or 93% more, for an assumed prefactor of 10¹⁴ per second), which missed our mark, so a real face probably loses them by another route. RPBE has no dispersion term, so can put a state that dispersion binds, as it does a large adsorbed molecule, far too high. The methods' agreement is therefore also counted without it."], "members": [{"member": "bare Ge(100), with buckled dimers (p(2×2)); Ge", "note": "Its own record lists a doubt.", "r²SCAN+rVV10": 3.84, "HSE06-D3(BJ)": 4.03, "rev-vdW-DF2": 2.98, "RPBE": 2.37}, {"member": "bare Si(100), with buckled dimers (p(2×2)); Si", "note": "Its own record lists a doubt.", "r²SCAN+rVV10": 5.37, "HSE06-D3(BJ)": 5.75, "rev-vdW-DF2": 4.7, "RPBE": 4.18}], "agreement": {"margin": 0.03, "all methods but RPBE": {"on_each_member's_sign": {"agree": 2, "disagree": 0}, "on_each_pair's_order": {"agree": 1, "disagree": 0}}, "all methods": {"on_each_member's_sign": {"agree": 2, "disagree": 0}, "on_each_pair's_order": {"agree": 1, "disagree": 0}}, "HSE06-D3(BJ) against r²SCAN+rVV10": {"on_each_member's_sign": {"agree": 2, "disagree": 0}, "on_each_pair's_order": {"agree": 1, "disagree": 0}, "mean_difference": 0.285, "mean_absolute_difference_as_percent_of_the_mean_size": 6.2, "mean_absolute_difference_in_changes_between_members_as_percent_of_their_mean_size": 12.4}, "rev-vdW-DF2 against r²SCAN+rVV10": {"on_each_member's_sign": {"agree": 2, "disagree": 0}, "on_each_pair's_order": {"agree": 1, "disagree": 0}, "mean_difference": -0.765, "mean_absolute_difference_as_percent_of_the_mean_size": 16.6, "mean_absolute_difference_in_changes_between_members_as_percent_of_their_mean_size": 12.4}, "RPBE against r²SCAN+rVV10": {"on_each_member's_sign": {"agree": 2, "disagree": 0}, "on_each_pair's_order": {"agree": 1, "disagree": 0}, "mean_difference": -1.33, "mean_absolute_difference_as_percent_of_the_mean_size": 28.9, "mean_absolute_difference_in_changes_between_members_as_percent_of_their_mean_size": 18.3}}}, {"quantity": "the reaction energy, in eV", "methods_and_checks": ["Plane-wave PAW DFT on slabs in the DFT code, with no zero-point terms. A learned potential proposed the structures, r²SCAN+rVV10 converged them, and any other method is a single point on those. Against seven measured activation energies of eliminations from silanes, halodisilanes and germanes in the gas, r²SCAN+rVV10 with zero-point terms was off by 0.18 eV on average (8%), and missed our mark on the changes between like reactions (0.28 eV off, or about 100% of their mean size). On those molecules ωB97M-V (7%) and CCSD(T) (5%) met our marks. Taking SiF₂, SiCl₂, GeCl₂ or GeBr₂ out of a whole dimer on a perfect (100) terrace needed about twice the energy that their measured desorption temperatures imply (2.1 eV or 93% more, for an assumed prefactor of 10¹⁴ per second), which missed our mark, so a real face probably loses them by another route. RPBE has no dispersion term, so can put a state that dispersion binds, as it does a large adsorbed molecule, far too high. The methods' agreement is therefore also counted without it."], "members": [{"member": "bare Ge(100), with buckled dimers (p(2×2)); Ge", "note": "Its own record lists a doubt.", "r²SCAN+rVV10": 3.84, "HSE06-D3(BJ)": 4.03, "rev-vdW-DF2": 2.98, "RPBE": 2.37}, {"member": "bare Si(100), with buckled dimers (p(2×2)); Si", "note": "Its own record lists a doubt.", "r²SCAN+rVV10": 5.37, "HSE06-D3(BJ)": 5.75, "rev-vdW-DF2": 4.7, "RPBE": 4.18}], "agreement": {"margin": 0.03, "all methods but RPBE": {"on_each_member's_sign": {"agree": 2, "disagree": 0}, "on_each_pair's_order": {"agree": 1, "disagree": 0}}, "all methods": {"on_each_member's_sign": {"agree": 2, "disagree": 0}, "on_each_pair's_order": {"agree": 1, "disagree": 0}}, "HSE06-D3(BJ) against r²SCAN+rVV10": {"on_each_member's_sign": {"agree": 2, "disagree": 0}, "on_each_pair's_order": {"agree": 1, "disagree": 0}, "mean_difference": 0.285, "mean_absolute_difference_as_percent_of_the_mean_size": 6.2, "mean_absolute_difference_in_changes_between_members_as_percent_of_their_mean_size": 12.4}, "rev-vdW-DF2 against r²SCAN+rVV10": {"on_each_member's_sign": {"agree": 2, "disagree": 0}, "on_each_pair's_order": {"agree": 1, "disagree": 0}, "mean_difference": -0.765, "mean_absolute_difference_as_percent_of_the_mean_size": 16.6, "mean_absolute_difference_in_changes_between_members_as_percent_of_their_mean_size": 12.4}, "RPBE against r²SCAN+rVV10": {"on_each_member's_sign": {"agree": 2, "disagree": 0}, "on_each_pair's_order": {"agree": 1, "disagree": 0}, "mean_difference": -1.33, "mean_absolute_difference_as_percent_of_the_mean_size": 28.9, "mean_absolute_difference_in_changes_between_members_as_percent_of_their_mean_size": 18.3}}}]}